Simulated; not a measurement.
{"formula": "C14H17N3O5", "space_group": "P-1", "property": "electric field gradients and quadrupole couplings", "method": {"name": "r²SCAN+rVV10", "program": "dft", "known_error": "In our tests on 74 crystals, 83 quadrupole couplings of various elements lay typically 10% from the measured ones, and within 25% four times in five, though small ones can be far off."}, "notes": ["The gradients are for atoms at rest. Vzz is the tensor's principal value of largest size. A coupling is the size of eQVzz/h, for the isotope's tabulated quadrupole moment Q (Stone, IAEA, INDC(NDS)-0833, 2021). A site's number counts its element's sites in the structure's order.", "Our tests had no ²H, and no ¹⁴N in a molecule. Where water or a CH₃, NH₃ or NH₄ group turns, a measured coupling is an average, and can be far smaller.", "The remaining notes are on the crystal's structure and ground state.", "In a crystal of molecules, the gap in r²SCAN+rVV10 was typically 35 to 45% narrower than by G₀W₀ in our tests."], "caution": "Some of these results are doubtful; see the notes after them.", "values": {"sites": {"C1": {"Vzz_1e21_V_per_m2": 1.94, "asymmetry": 0.17}, "C2": {"Vzz_1e21_V_per_m2": 3.73, "asymmetry": 0.06}, "C3": {"Vzz_1e21_V_per_m2": 1.59, "asymmetry": 0.7}, "C4": {"Vzz_1e21_V_per_m2": 4.12, "asymmetry": 0.17}, "C5": {"Vzz_1e21_V_per_m2": 2.66, "asymmetry": 0.56}, "C6": {"Vzz_1e21_V_per_m2": 1.98, "asymmetry": 0.66}, "C7": {"Vzz_1e21_V_per_m2": 3.55, "asymmetry": 0.89}, "C8": {"Vzz_1e21_V_per_m2": -3.22, "asymmetry": 0.6}, "C9": {"Vzz_1e21_V_per_m2": 3.71, "asymmetry": 0.05}, "C10": {"Vzz_1e21_V_per_m2": -2.75, "asymmetry": 0.85}, "C11": {"Vzz_1e21_V_per_m2": 0.79, "asymmetry": 0.27}, "C12": {"Vzz_1e21_V_per_m2": 3.78, "asymmetry": 0.13}, "C13": {"Vzz_1e21_V_per_m2": 3.6, "asymmetry": 0.26}, "C14": {"Vzz_1e21_V_per_m2": 3.75, "asymmetry": 0.03}, "H1": {"Vzz_1e21_V_per_m2": 2.79, "asymmetry": 0.1, "isotope": "2H", "quadrupole_coupling_size_MHz": 0.193, "highest_NQR_line_MHz": 0.149}, "H2": {"Vzz_1e21_V_per_m2": 2.89, "asymmetry": 0.02, "isotope": "2H", "quadrupole_coupling_size_MHz": 0.2, "highest_NQR_line_MHz": 0.151}, "H3": {"Vzz_1e21_V_per_m2": 2.49, "asymmetry": 0.08, "isotope": "2H", "quadrupole_coupling_size_MHz": 0.172, "highest_NQR_line_MHz": 0.132}, "H4": {"Vzz_1e21_V_per_m2": 2.94, "asymmetry": 0.1, "isotope": "2H", "quadrupole_coupling_size_MHz": 0.203, "highest_NQR_line_MHz": 0.157}, "H5": {"Vzz_1e21_V_per_m2": 2.8, "asymmetry": 0.09, "isotope": "2H", "quadrupole_coupling_size_MHz": 0.194, "highest_NQR_line_MHz": 0.149}, "H6": {"Vzz_1e21_V_per_m2": 2.8, "asymmetry": 0.04, "isotope": "2H", "quadrupole_coupling_size_MHz": 0.193, "highest_NQR_line_MHz": 0.147}, "H7": {"Vzz_1e21_V_per_m2": 2.8, "asymmetry": 0.04, "isotope": "2H", "quadrupole_coupling_size_MHz": 0.194, "highest_NQR_line_MHz": 0.147}, "H8": {"Vzz_1e21_V_per_m2": 3.06, "asymmetry": 0.17, "isotope": "2H", "quadrupole_coupling_size_MHz": 0.211, "highest_NQR_line_MHz": 0.168}, "H9": {"Vzz_1e21_V_per_m2": 2.89, "asymmetry": 0.03, "isotope": "2H", "quadrupole_coupling_size_MHz": 0.2, "highest_NQR_line_MHz": 0.151}, "H10": {"Vzz_1e21_V_per_m2": 3.37, "asymmetry": 0.19, "isotope": "2H", "quadrupole_coupling_size_MHz": 0.233, "highest_NQR_line_MHz": 0.186}, "H11": {"Vzz_1e21_V_per_m2": 2.79, "asymmetry": 0.03, "isotope": "2H", "quadrupole_coupling_size_MHz": 0.193, "highest_NQR_line_MHz": 0.146}, "H12": {"Vzz_1e21_V_per_m2": 2.89, "asymmetry": 0.03, "isotope": "2H", "quadrupole_coupling_size_MHz": 0.2, "highest_NQR_line_MHz": 0.151}, "H13": {"Vzz_1e21_V_per_m2": 1.99, "asymmetry": 0.25, "isotope": "2H", "quadrupole_coupling_size_MHz": 0.138, "highest_NQR_line_MHz": 0.112}, "H14": {"Vzz_1e21_V_per_m2": 2.75, "asymmetry": 0.09, "isotope": "2H", "quadrupole_coupling_size_MHz": 0.19, "highest_NQR_line_MHz": 0.147}, "H15": {"Vzz_1e21_V_per_m2": 2.76, "asymmetry": 0.09, "isotope": "2H", "quadrupole_coupling_size_MHz": 0.191, "highest_NQR_line_MHz": 0.148}, "H16": {"Vzz_1e21_V_per_m2": 2.48, "asymmetry": 0.24, "isotope": "2H", "quadrupole_coupling_size_MHz": 0.171, "highest_NQR_line_MHz": 0.139}, "H17": {"Vzz_1e21_V_per_m2": 2.68, "asymmetry": 0.09, "isotope": "2H", "quadrupole_coupling_size_MHz": 0.186, "highest_NQR_line_MHz": 0.143}, "O1": {"Vzz_1e21_V_per_m2": 12.5, "asymmetry": 0.17, "isotope": "17O", "quadrupole_coupling_size_MHz": 7.73, "highest_NQR_line_MHz": 2.31}, "O2": {"Vzz_1e21_V_per_m2": 15.6, "asymmetry": 1.0, "isotope": "17O", "quadrupole_coupling_size_MHz": 9.64, "highest_NQR_line_MHz": 2.55}, "O3": {"Vzz_1e21_V_per_m2": -14.7, "asymmetry": 0.09, "isotope": "17O", "quadrupole_coupling_size_MHz": 9.11, "highest_NQR_line_MHz": 2.73}, "O4": {"Vzz_1e21_V_per_m2": -13.2, "asymmetry": 0.4, "isotope": "17O", "quadrupole_coupling_size_MHz": 8.15, "highest_NQR_line_MHz": 2.37}, "O5": {"Vzz_1e21_V_per_m2": -11.1, "asymmetry": 0.79, "isotope": "17O", "quadrupole_coupling_size_MHz": 6.88, "highest_NQR_line_MHz": 1.88}, "N1": {"Vzz_1e21_V_per_m2": -10.2, "asymmetry": 0.35, "Vzz_axis": "at 59° to its shortest bond (to C)", "isotope": "14N", "quadrupole_coupling_size_MHz": 5.04, "highest_NQR_line_MHz": 4.22}, "N2": {"Vzz_1e21_V_per_m2": -3.83, "asymmetry": 0.98, "isotope": "14N", "quadrupole_coupling_size_MHz": 1.9, "highest_NQR_line_MHz": 1.89}, "N3": {"Vzz_1e21_V_per_m2": -6.47, "asymmetry": 0.56, "Vzz_axis": "at 85° to the line to its nearest atom, an H", "isotope": "14N", "quadrupole_coupling_size_MHz": 3.2, "highest_NQR_line_MHz": 2.84}}}, "structure": {"cell": {"a": 6.943, "b": 9.333, "c": 10.604, "alpha": 93.57, "beta": 96.92, "gamma": 94.25}, "sites": [["C", "2i", 0.0428, 0.231, 0.4308], ["C", "2i", 0.0468, 0.7995, 0.9943], ["C", "2i", 0.0456, 0.9924, 0.6947], ["C", "2i", 0.0888, 0.0925, 0.3889], ["C", "2i", 0.0812, 0.2795, 0.101], ["C", "2i", 0.1315, 0.5458, 0.8842], ["C", "2i", 0.1659, 0.4035, 0.8222], ["C", "2i", 0.1324, 0.7228, 0.6141], ["C", "2i", 0.224, 0.7469, 0.0339], ["C", "2i", 0.2262, 0.9423, 0.7389], ["C", "2i", 0.2817, 0.0398, 0.4326], ["C", "2i", 0.2682, 0.6166, 0.9786], ["C", "2i", 0.2773, 0.2269, 0.1458], ["C", "2i", 0.4519, 0.6261, 0.3902], ["H", "2i", 0.0179, 0.1008, 0.7261], ["H", "2i", 0.0064, 0.8997, 0.0362], ["H", "2i", 0.075, 0.5882, 0.2961], ["H", "2i", 0.144, 0.3008, 0.4969], ["H", "2i", 0.1771, 0.6181, 0.5857], ["H", "2i", 0.2723, 0.9225, 0.431], ["H", "2i", 0.3383, 0.0855, 0.5282], ["H", "2i", 0.2969, 0.4509, 0.3141], ["H", "2i", 0.3255, 0.8061, 0.1079], ["H", "2i", 0.3323, 0.1191, 0.8519], ["H", "2i", 0.3861, 0.0729, 0.3684], ["H", "2i", 0.4041, 0.5722, 0.0088], ["H", "2i", 0.3968, 0.7674, 0.7294], ["H", "2i", 0.4637, 0.6858, 0.4831], ["H", "2i", 0.4207, 0.4359, 0.6113], ["H", "2i", 0.4843, 0.9738, 0.8565], ["H", "2i", 0.4541, 0.7022, 0.3156], ["O", "2i", 0.0376, 0.3513, 0.7246], ["O", "2i", 0.278, 0.5329, 0.3736], ["O", "2i", 0.3039, 0.3368, 0.859], ["O", "2i", 0.3148, 0.1102, 0.0938], ["O", "2i", 0.388, 0.3039, 0.2322], ["N", "2i", 0.0381, 0.4034, 0.1552], ["N", "2i", 0.2628, 0.8072, 0.6974], ["N", "2i", 0.3636, 0.0214, 0.8164]], "relaxed_in": "r²SCAN+rVV10", "starting_structure": "a measured one from the Crystallography Open Database"}, "ground_state": {"method": "r²SCAN+rVV10", "program": "dft", "energy_above_hull_meV_per_atom": 168, "magnetic_order": "none"}, "notes_on_the_results": {"notes": ["By Löwdin's projections, N1's p orbital along the axis of Vzz holds 1.61 electrons, and the two across it 1.14 each on average; N2's p orbital along the axis of Vzz holds 1.48 electrons, and the two across it 1.26 each on average; N3's p orbital along the axis of Vzz holds 1.63 electrons, and the two across it 1.30 each on average. These counts move charge from anions to cations, so they compare only between sites with like neighbours, and to about 0.03 electron. In our tests such counts followed large changes of a gradient, but not always those of about 10%.", "Where the asymmetry is near 1, Vzz's sign and axis say little.", "The remaining notes are on the crystal's structure and ground state.", "Its volume ends 10% smaller than in the measured structure from which it began. The calculation leaves out thermal and zero-point expansion."]}, "run_times": {"this_property": ["r²SCAN+rVV10 single point with electric field gradients (78 atoms, 60 k-points): 22 s on 16 vCPUs (AMD EPYC).", "r²SCAN+rVV10 single point (78 atoms, 60 k-points): 72 s on 16 vCPUs (Intel Xeon).", "Together these used 25 vCPU-minutes."]}}